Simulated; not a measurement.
{"material": "amorphous SiO₂/largely crystalline HfO₂ with an oxide layer of 50% Dy and 50% Gd, at 3.6×10¹⁴ cations/cm²", "family": "thinner and thicker dipole layers between amorphous silica and largely crystalline hafnia", "design": {"dopant": "Dy", "codopant": "Gd", "share": 50, "cations": 4}, "added_cations_1e14_per_cm2": {"Dy": 1.81, "Gd": 1.81}, "method": "Learned potentials made this structure. NEP89 quenched the two films, and PET-MAD relaxed them, and then, with every mass set to 25 u, melted the middle of the stack at 5000 K, held it at 3200 K for 4.5 ps, cooled it to 1400 K in 9 ps and then to 100 K, and relaxed it. r²SCAN in VASP at 420 eV (PAW, Γ point, dipole correction) then relaxed it for up to 12 steps, towards 0.12 eV/Å. Atoms tagged 0 stayed where the potentials put them, and those tagged 2 moved as one body. A threshold shift is the vacuum step of a blank, which is the same stack with a layer of HfO₂, less this stack's. The learned potential is poor for open 4f shells, so it melted Y in place of Dy, and only the DFT relaxation tells the two apart. There Dy is trivalent, with its 4f electrons held in the core, so their levels are left out of the gap. The learned potential is poor for open 4f shells, so it melted Y in place of Gd, and only the DFT relaxation tells the two apart. There Gd is trivalent, with its 4f electrons held in the core, so their levels are left out of the gap. Our DFT code has no PAW file of Eu, Gd or Yb with 4f in the core, so VASP calculated these cells. The undoped ones are our DFT code's. The blank's layer has as many cations as this one. What HSE06 adds to the blank is taken from a blank with eight. No cell was tested for whether bonds still join the silica to the hafnia.", "check_against_measurements": "At this dose the method failed its check. With La, Al and Y, mean shifts from the blank were 0.165 V off, where predicting no shift gives 0.166, though the three came out in the measured order. From the stack with no layer, which wasn't the check's zero, they were 0.05 V off. The measured values were interpolated or scaled from other doses, and the other elements and quantities are unchecked at this one. Measured with Dy alone, in other stacks: about −0.25 V from a 1 nm cap, of which an unknown share reached the interface (Van Elshocht et al., Journal of Vacuum Science and Technology B 27, 209, 2009). Measured with Gd alone, in other stacks: about −0.35 V from a cap of unknown dose, though +0.11 V without the gate's silicon overlayer (Caraveo-Frescas et al., Applied Physics Letters, 2012).", "limits": "There is no silicon channel, gate metal or fixed charge, and the layer was put at the interface by hand. The potentials have no explicit long-range electrostatics. PET-MAD's energies favour large dipoles more than r²SCAN's do, so it probably exaggerates differences between layers. The slab's free faces can set its gap. The melt's height is fixed by an assumed volume for each oxide, which the added thickness mostly repeats.", "note": "This is one small glass. Its step scatters from glass to glass by 0.6 to 1.2 V, depending on the layer, so only the mean of many is a prediction. A state's shares are of its weight inside VASP's PAW spheres, and another division would give other shares.", "caution": "Some of these results are doubtful; see the notes after them.", "zero_of_the_shifts": "The blank only adds HfO₂ to HfO₂, which should shift nothing, yet its vacuum step lies 0.21 ± 0.05 V from that of the stack with no layer, for an unknown cause. So the zero of these shifts is unsure by about that much, and those from the blank were mostly more negative than the measured ones.", "threshold_shift_of_all_cells_V": {"mean": -0.305, "standard_error": 0.072, "cells": 127, "mean_from_the_stack_with_no_layer": -0.09}, "r2SCAN": {"vacuum_step_hafnia_less_silica_eV": -1.969, "slab_gap_eV": 3.623, "highest_filled_state_shares": {"O": 0.96, "Si": 0.01, "Hf": 0.01, "Dy": 0.0, "Gd": 0.02}, "lowest_empty_state_shares": {"O": 0.15, "Si": 0.0, "Hf": 0.85, "Dy": 0.0, "Gd": 0.0}, "threshold_shift_V": 0.581, "largest_force_left_eV_per_angstrom": 0.293, "dopants": {"Dy": {"effective_coordination_number": 4.85, "oxygen_bond_angstrom": 2.249, "share_of_its_oxygens_on_Si": 0.27, "share_of_its_oxygens_on_Hf": 0.82}, "Gd": {"effective_coordination_number": 5.35, "oxygen_bond_angstrom": 2.282, "share_of_its_oxygens_on_Si": 0.38, "share_of_its_oxygens_on_Hf": 0.69}}, "Si_O_Si_bridges": 44, "oxygens_on_one_Si": 8, "O_O_bonds": 0}, "structure_from_the_learned_potentials": {"cell_angstrom": [10.5, 10.5, 28.0], "elements": "O O Si O Si O O O O O Si Si O O O O O O O Si O O Si O O O O O Si O O O O Si O Si O Si O O Si O O O Si O O O Si O Si Si Si Si Si O O O O O O O O O Si Si Si Si O Si O Si O O O Hf O O O O O O O Hf Hf O O O O O Hf Hf O O O O O O Hf Hf O O Hf O Hf O O Hf Hf O Hf Hf O O Hf O Hf O O Hf O O O O O O Hf O Hf O O Hf O O O Hf O Hf Hf O O Hf Hf O Dy O Gd Gd O O O O Dy O", "tags": "1110110010000111110001001100101010111010100110110100000000110000011111112122121211122221112122111121111112211221122212222121222211221112112221121111111111", "positions_angstrom": [[1.837, 3.766, 11.699], [10.318, 4.749, 9.709], [2.291, 0.535, 9.628], [2.556, 7.418, 8.783], [1.366, 2.232, 11.957], [5.322, 1.981, 12.764], [2.048, 0.667, 7.956], [3.734, 3.728, 6.022], [1.74, 9.539, 9.9], [0.396, 8.59, 7.738], [4.088, 7.032, 8.433], [5.14, 9.681, 6.904], [4.251, 5.845, 7.345], [6.546, 0.053, 14.639], [7.345, 5.182, 18.928], [8.11, 3.919, 12.744], [0.231, 7.373, 10.006], [10.475, 6.041, 12.198], [7.866, 5.01, 7.633], [4.957, 4.532, 6.707], [5.914, 10.472, 8.105], [8.161, 0.022, 9.481], [1.022, 4.642, 8.596], [4.654, 8.32, 7.643], [6.245, 1.701, 10.3], [6.389, 8.699, 10.145], [7.579, 8.41, 7.934], [7.849, 2.363, 8.373], [8.804, 2.568, 12.347], [9.134, 9.117, 5.862], [10.4, 2.441, 12.676], [1.551, 3.405, 7.684], [6.859, 4.407, 9.964], [1.189, 8.236, 9.086], [10.416, 4.559, 14.451], [9.944, 6.102, 10.629], [4.72, 8.033, 12.101], [7.139, 3.821, 8.453], [4.358, 4.102, 10.768], [9.204, 5.132, 5.49], [2.883, 4.727, 10.99], [6.347, 9.361, 5.828], [3.873, 10.435, 6.23], [2.323, 5.024, 9.51], [4.438, 6.614, 12.792], [7.524, 7.031, 5.747], [5.761, 5.734, 12.144], [1.318, 1.511, 10.506], [2.306, 0.413, 6.372], [3.759, 0.868, 10.393], [7.704, 5.474, 6.085], [7.001, 9.549, 8.928], [0.225, 5.644, 5.878], [2.143, 3.384, 6.142], [7.676, 8.526, 6.309], [5.615, 3.677, 7.924], [6.231, 4.824, 5.678], [2.024, 1.841, 5.639], [4.95, 6.422, 9.697], [8.826, 2.215, 10.767], [0.423, 7.21, 5.422], [0.58, 5.734, 7.472], [1.295, 9.807, 5.707], [1.266, 4.502, 5.313], [0.193, 8.676, 6.147], [6.113, 8.776, 11.735], [5.58, 5.173, 10.563], [7.774, 1.557, 9.78], [8.399, 6.356, 10.838], [5.123, 1.148, 11.322], [5.695, 10.298, 11.963], [6.516, 1.487, 13.82], [9.076, 6.839, 20.852], [4.253, 6.746, 14.365], [7.326, 9.591, 22.625], [5.579, 8.302, 22.246], [3.854, 5.585, 18.989], [2.08, 4.319, 20.662], [6.062, 7.8, 17.446], [3.83, 1.909, 22.684], [8.702, 10.23, 16.638], [6.608, 2.453, 15.131], [3.679, 3.113, 18.661], [9.082, 3.06, 22.25], [0.328, 0.475, 21.151], [5.584, 4.31, 20.665], [0.332, 1.909, 22.679], [3.052, 6.003, 12.057], [2.467, 4.574, 14.437], [7.77, 7.028, 15.067], [9.077, 8.303, 22.244], [0.35, 1.613, 17.307], [3.823, 9.593, 22.62], [7.327, 7.151, 22.672], [6.031, 2.519, 17.822], [7.989, 1.345, 13.074], [0.518, 7.245, 15.2], [2.002, 0.348, 17.071], [7.328, 5.72, 21.146], [1.166, 5.895, 13.852], [9.162, 5.207, 16.921], [8.756, 7.601, 17.788], [7.378, 6.365, 16.902], [8.764, 2.323, 17.7], [2.108, 9.543, 18.543], [3.825, 7.153, 22.672], [3.828, 4.348, 22.617], [1.193, 3.012, 14.652], [7.205, 1.332, 16.701], [0.323, 9.594, 22.616], [3.826, 5.722, 21.146], [9.192, 4.089, 18.582], [2.011, 5.809, 17.052], [7.332, 1.907, 22.687], [3.828, 0.475, 21.158], [0.33, 4.35, 22.613], [2.097, 4.346, 18.463], [5.582, 9.561, 20.667], [2.078, 6.841, 20.848], [5.582, 3.057, 22.252], [2.081, 1.589, 20.863], [0.575, 8.349, 18.124], [5.578, 6.835, 20.855], [0.187, 0.238, 18.972], [2.075, 9.565, 20.662], [9.08, 4.314, 20.662], [2.081, 3.061, 22.248], [5.581, 1.586, 20.87], [5.44, 9.4, 18.478], [0.481, 3.071, 18.732], [9.078, 1.59, 20.866], [7.329, 0.472, 21.159], [0.276, 5.55, 18.998], [5.649, 5.224, 16.82], [10.338, 1.76, 15.47], [2.077, 8.305, 22.241], [7.319, 10.338, 18.963], [5.433, 4.239, 18.58], [0.327, 5.724, 21.14], [7.332, 4.347, 22.62], [9.072, 9.564, 20.665], [9.104, 9.435, 18.458], [0.157, 6.679, 17.086], [0.328, 7.154, 22.668], [8.087, 9.154, 14.617], [1.938, 2.93, 16.655], [3.861, 1.599, 17.21], [8.101, 5.991, 12.926], [3.849, 0.244, 19.058], [7.353, 8.35, 12.689], [3.602, 8.419, 17.912], [5.519, 0.139, 16.971], [4.028, 6.686, 16.577], [2.152, 1.771, 13.278]]}, "structure_after_r2SCAN": {"cell_angstrom": [10.5, 10.5, 28.0], "elements": "O O Si O Si O O O O O Si Si O O O O O O O Si O O Si O O O O O Si O O O O Si O Si O Si O O Si O O O Si O O O Si O Si Si Si Si Si O O O O O O O O O Si Si Si Si O Si O Si O O O Hf O O O O O O O Hf Hf O O O O O Hf Hf O O O O O O Hf Hf O O Hf O Hf O O Hf Hf O Hf Hf O O Hf O Hf O O Hf O O O O O O Hf O Hf O O Hf O O O Hf O Hf Hf O O Hf Hf O Dy O Gd Gd O O O O Dy O", "tags": "1110110010000111110001001100101010111010100110110100000000110000011111112122121211122221112122111121111112211221122212222121222211221112112221121111111111", "positions_angstrom": [[1.87, 3.635, 11.635], [10.293, 4.715, 9.68], [2.223, 0.526, 9.62], [2.556, 7.418, 8.783], [1.224, 2.196, 11.941], [5.161, 1.892, 12.723], [2.048, 0.667, 7.956], [3.734, 3.728, 6.022], [1.719, 9.524, 9.912], [0.396, 8.59, 7.738], [4.088, 7.032, 8.433], [5.14, 9.681, 6.904], [4.251, 5.845, 7.345], [6.5, -0.106, 14.608], [6.656, 4.865, 18.669], [7.825, 3.796, 12.708], [0.218, 7.35, 9.983], [10.484, 5.966, 12.12], [7.866, 5.01, 7.633], [4.957, 4.532, 6.707], [5.914, 10.472, 8.105], [8.162, 0.009, 9.48], [1.022, 4.642, 8.596], [4.654, 8.32, 7.643], [6.189, 1.647, 10.264], [6.369, 8.684, 10.127], [7.579, 8.41, 7.934], [7.849, 2.363, 8.373], [8.616, 2.509, 12.296], [9.134, 9.117, 5.862], [10.235, 2.592, 12.58], [1.551, 3.405, 7.684], [6.839, 4.394, 9.966], [1.189, 8.236, 9.086], [9.995, 4.699, 14.404], [9.909, 6.078, 10.565], [4.694, 8.001, 12.112], [7.139, 3.821, 8.453], [4.338, 4.046, 10.714], [9.204, 5.132, 5.49], [2.862, 4.663, 10.961], [6.347, 9.361, 5.828], [3.873, 10.435, 6.23], [2.303, 5.029, 9.502], [4.317, 6.579, 12.754], [7.524, 7.031, 5.747], [5.66, 5.69, 12.15], [1.193, 1.427, 10.52], [2.306, 0.413, 6.372], [3.679, 0.862, 10.37], [7.704, 5.474, 6.085], [7.001, 9.549, 8.928], [0.225, 5.644, 5.878], [2.143, 3.384, 6.142], [7.676, 8.526, 6.309], [5.615, 3.677, 7.924], [6.231, 4.824, 5.678], [2.024, 1.841, 5.639], [4.942, 6.409, 9.695], [8.754, 2.215, 10.725], [0.423, 7.21, 5.422], [0.58, 5.734, 7.472], [1.295, 9.807, 5.707], [1.266, 4.502, 5.313], [0.193, 8.676, 6.147], [6.088, 8.732, 11.716], [5.542, 5.142, 10.557], [7.72, 1.531, 9.747], [8.374, 6.32, 10.82], [5.049, 1.098, 11.27], [5.643, 10.254, 11.933], [6.383, 1.323, 13.727], [8.382, 6.479, 20.558], [3.91, 6.718, 14.294], [6.633, 9.232, 22.332], [4.885, 7.943, 21.952], [3.162, 5.241, 18.68], [1.387, 3.959, 20.368], [5.344, 7.39, 17.318], [3.136, 1.549, 22.39], [8.497, 10.162, 16.538], [6.326, 2.269, 15.052], [2.995, 2.778, 18.423], [8.389, 2.7, 21.956], [-0.366, 0.115, 20.858], [4.89, 3.951, 20.371], [-0.362, 1.549, 22.385], [2.996, 5.956, 11.968], [2.054, 4.588, 14.384], [7.08, 6.714, 14.866], [8.383, 7.944, 21.95], [-0.444, 1.276, 16.978], [3.13, 9.233, 22.326], [6.634, 6.791, 22.378], [5.313, 2.148, 17.55], [7.833, 1.247, 12.953], [-0.372, 7.323, 15.005], [1.234, 0.05, 16.782], [6.634, 5.36, 20.852], [0.822, 5.982, 13.879], [8.455, 4.944, 16.693], [8.052, 7.455, 17.266], [6.657, 6.022, 16.648], [8.056, 2.027, 17.534], [1.407, 9.247, 18.252], [3.132, 6.793, 22.378], [3.134, 3.988, 22.324], [0.735, 3.03, 14.554], [6.596, 0.963, 16.535], [-0.37, 9.234, 22.322], [3.133, 5.362, 20.852], [8.516, 3.786, 18.319], [1.262, 5.584, 16.759], [6.638, 1.547, 22.393], [3.135, 0.115, 20.864], [-0.364, 3.99, 22.319], [1.414, 4.016, 18.158], [4.888, 9.202, 20.373], [1.385, 6.481, 20.554], [4.889, 2.697, 21.958], [1.387, 1.229, 20.57], [-0.129, 7.987, 18.003], [4.884, 6.475, 20.562], [-0.444, -0.078, 18.768], [1.382, 9.205, 20.368], [8.387, 3.954, 20.368], [1.387, 2.701, 21.954], [4.888, 1.226, 20.577], [4.731, 9.072, 18.17], [-0.209, 2.746, 18.384], [8.385, 1.23, 20.572], [6.636, 0.112, 20.865], [-0.417, 5.222, 18.72], [4.98, 4.849, 16.568], [9.72, 1.877, 15.204], [1.383, 7.945, 21.947], [6.654, 9.998, 18.615], [4.744, 3.861, 18.308], [-0.366, 5.364, 20.846], [6.639, 3.988, 22.326], [8.378, 9.204, 20.372], [8.512, 9.122, 18.26], [-0.578, 6.407, 16.837], [-0.365, 6.794, 22.374], [7.917, 8.73, 14.701], [1.383, 2.722, 16.452], [3.185, 1.279, 16.88], [8.042, 5.845, 12.929], [3.144, -0.095, 18.765], [7.332, 8.308, 12.66], [2.892, 8.14, 17.586], [4.859, -0.242, 16.643], [3.386, 6.34, 16.385], [1.827, 1.711, 13.358]]}, "notes_on_the_results": {"known_limit": "Where our DFT code holds a lanthanide's 4f shell in the core, it uses pslibrary's PAW files with an added f projector. That projector was set by agreement with VASP, so a repeat in VASP isn't wholly independent. "}, "run_times": ["melt and quench of 2 cells with the learned potential PET-MAD, 64 runs (154 atoms): 1,922 to 4,210 s each on 4 vCPUs (AMD EPYC, Intel Xeon).", "r²SCAN relaxation in VASP, 128 runs (154 atoms): 624 to 10,352 s each on 16 vCPUs (AMD EPYC, Intel Xeon).", "HSE06 single point in VASP, 4 runs (154 atoms): 999 to 1,909 s each on 16 vCPUs (AMD EPYC, Intel Xeon)."]}